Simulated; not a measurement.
{"material": "amorphous SiO₂/largely crystalline HfO₂ with an oxide layer of 75% Ga and 25% Sc", "family": "dipole layers between amorphous silica and largely crystalline hafnia", "design": {"dopant": "Sc", "codopant": "Ga", "share": 75}, "added_cations_1e14_per_cm2": {"Ga": 5.44, "Sc": 1.81}, "method": "Learned potentials made this structure. NEP89 quenched the two films, and PET-MAD relaxed them, and then, with every mass set to 25 u, melted the middle of the stack at 5000 K, held it at 3200 K for 4.5 ps, cooled it to 1400 K in 9 ps and then to 100 K, and relaxed it. r²SCAN at 500 eV (PAW, Γ point, dipole correction) then relaxed it for up to 12 steps, towards 0.12 eV/Å. Atoms tagged 0 stayed where the potentials put them, and those tagged 2 moved as one body. The undoped stacks' and crystalline oxides' values were calculated beforehand in the DFT code, with the same PAW files. A threshold shift is the vacuum step of a blank, which is the same stack with a layer of HfO₂, less this stack's.", "check_against_measurements": "This method missed its check: for six elements, differences between mean shifts were 0.32 V off, where 0.25 was allowed and predicting no change gives 0.44. That supports a large change's direction, and not its size. The other quantities are unchecked. No measured shift was compared for Ga. Measured with Sc alone, in other stacks: −0.05 V for a whole film of its oxide, with fixed charge taken out (Adachi et al., ECS Transactions 11(4), 157, 2007).", "limits": "There is no silicon channel, gate metal or fixed charge, and the layer was put at the interface by hand. The potentials have no explicit long-range electrostatics. PET-MAD's energies favour large dipoles more than r²SCAN's do, so it probably exaggerates differences between layers. The slab's free faces can set its gap. The melt's height is fixed by an assumed volume for each oxide, which the added thickness mostly repeats.", "note": "This is one small glass. Its step scatters from glass to glass by 0.6 to 1.2 V, depending on the layer, so only the mean of many is a prediction. A state's shares are as the DFT code divides it among the atoms, and another division would give other shares.", "zero_of_the_shifts": "The blank only adds HfO₂ to HfO₂, which should shift nothing, yet its vacuum step lies 0.26 ± 0.05 V from that of the stack with no layer, for an unknown cause. So the zero of these shifts is unsure by about that much, and those from the blank were mostly more negative than the measured ones.", "threshold_shift_of_all_cells_V": {"mean": 0.043, "standard_error": 0.068, "cells": 127, "mean_from_the_stack_with_no_layer": 0.308}, "r2SCAN": {"vacuum_step_hafnia_less_silica_eV": -2.164, "slab_gap_eV": 4.079, "highest_filled_state_shares": {"Si": 0.03, "O": 0.96, "Hf": 0.0, "Ga": 0.01, "Sc": 0.0}, "lowest_empty_state_shares": {"Si": 0.01, "O": 0.51, "Hf": 0.37, "Ga": 0.1, "Sc": 0.01}, "threshold_shift_V": 0.624, "largest_force_left_eV_per_angstrom": 0.084, "dopants": {"Ga": {"effective_coordination_number": 3.74, "oxygen_bond_angstrom": 1.825, "share_of_its_oxygens_on_Si": 0.53, "share_of_its_oxygens_on_Hf": 0.42}, "Sc": {"effective_coordination_number": 4.93, "oxygen_bond_angstrom": 2.048, "share_of_its_oxygens_on_Si": 0.6, "share_of_its_oxygens_on_Hf": 0.7}}, "Si_O_Si_bridges": 39, "oxygens_on_one_Si": 18, "O_O_bonds": 0}, "structure_from_the_learned_potentials": {"cell_angstrom": [10.5, 10.5, 29.0], "elements": "Si O Si O O O O Si Si Si O Si Si O O O O O Si O O O Si Si O O Si O O Si Si O Si O O O O O Si O O Si O O O O O Si Si O O O O Si Si O O O O O O Si Si O O O O Si O Si O O O Hf Hf O Hf Hf O Hf Hf O O O O O O O O O Hf Hf Hf O O O O O O O Hf Hf Hf Hf O O O O Hf O O O Hf O O Hf O O O O O Hf O O O O O Hf O O O O Hf O Hf Hf Hf Hf O O O O O Hf O Ga O Sc Ga O O O O O O Sc O Ga O Ga Ga O Ga O", "tags": "11111001000011011001110101010110000100111000010100101100000111001011101122211121121121111122211112121112121211111212221211212212111211111211122111111111111111111111", "positions_angstrom": [[7.091, 5.335, 9.581], [5.359, 5.554, 14.784], [2.898, 3.372, 10.341], [2.357, 2.784, 11.724], [8.99, 0.494, 14.716], [4.228, 0.771, 6.047], [3.615, 0.023, 8.401], [3.352, 6.096, 9.564], [8.544, 1.323, 6.163], [1.654, 8.799, 6.667], [7.317, 7.693, 6.144], [6.32, 3.353, 6.199], [5.307, 4.009, 14.243], [5.709, 10.242, 12.18], [10.498, 6.438, 8.588], [6.372, 8.495, 10.423], [6.81, 6.062, 10.992], [3.289, 8.769, 6.498], [4.272, 9.977, 7.016], [7.273, 0.286, 9.94], [0.062, 0.835, 12.334], [8.608, 8.279, 15.225], [1.027, 1.058, 5.878], [5.638, 2.949, 9.236], [3.034, 5.487, 8.064], [4.13, 2.523, 9.662], [7.544, 6.204, 6.787], [2.212, 7.078, 10.185], [8.376, 9.32, 8.027], [5.288, 9.972, 13.704], [7.034, 2.907, 12.058], [3.107, 3.1, 7.173], [0.102, 6.146, 7.008], [7.594, 2.522, 5.614], [7.888, 10.376, 5.747], [8.45, 4.452, 9.604], [9.104, 5.886, 6.48], [1.35, 9.315, 8.209], [0.24, 1.15, 10.748], [9.827, 0.117, 9.887], [10.368, 5.21, 11.311], [2.081, 4.222, 7.708], [1.308, 1.248, 7.484], [0.946, 4.78, 6.701], [2.177, 1.953, 5.1], [10.122, 2.627, 10.491], [8.712, 1.345, 7.807], [6.909, 9.776, 11.164], [7.343, 9.203, 6.747], [6.665, 4.953, 6.206], [3.733, 9.629, 13.964], [1.139, 9.95, 5.62], [5.373, 0.906, 14.51], [5.612, 7.182, 10.92], [8.544, 0.18, 8.931], [5.803, 9.532, 7.139], [6.145, 2.661, 7.677], [0.892, 7.412, 6.359], [7.179, 6.339, 8.365], [0.198, 1.338, 17.281], [1.697, 3.655, 9.21], [9.393, 4.014, 10.85], [2.012, 0.276, 8.595], [4.918, 3.121, 5.362], [3.44, 4.871, 10.647], [10.025, 1.533, 5.518], [1.704, 0.852, 10.078], [9.163, 6.921, 15.851], [5.74, 4.538, 9.231], [3.613, 2.255, 5.873], [4.692, 6.946, 9.608], [8.195, 9.457, 12.075], [2.015, 9.633, 22.051], [9.022, 7.962, 23.181], [0.282, 5.525, 21.573], [0.144, 6.197, 19.605], [9.004, 2.681, 21.08], [9.404, 3.089, 17.576], [9.031, 4.536, 22.079], [3.476, 3.56, 18.115], [5.49, 7.48, 19.268], [7.272, 6.717, 23.309], [5.485, 1.573, 18.989], [7.26, 1.036, 20.749], [5.52, 1.57, 22.756], [2.091, 4.553, 17.186], [8.448, 5.608, 15.115], [5.835, 3.737, 12.747], [0.251, 8.782, 19.904], [3.716, 6.354, 19.6], [3.763, 0.234, 22.588], [7.264, 0.234, 22.6], [5.519, 7.97, 23.175], [1.923, 9.971, 18.556], [3.811, 3.671, 20.328], [0.391, 1.08, 20.793], [5.246, 4.357, 17.804], [3.774, 9.156, 23.891], [5.914, 7.004, 17.138], [9.022, 1.566, 22.772], [3.447, 0.857, 15.279], [7.037, 8.628, 16.499], [3.709, 0.444, 18.658], [3.782, 5.529, 21.572], [0.173, 6.33, 15.734], [2.021, 1.57, 22.754], [7.288, 6.503, 19.702], [2.011, 7.063, 21.375], [9.204, 7.532, 19.364], [3.755, 1.073, 20.78], [9.09, 1.851, 19.188], [1.853, 1.86, 14.446], [2.025, 2.632, 20.994], [5.532, 4.542, 22.068], [8.664, 7.23, 17.383], [0.261, 0.232, 22.598], [5.512, 7.062, 21.369], [3.772, 6.715, 23.312], [2.29, 2.085, 19.029], [0.268, 9.152, 23.9], [6.398, 3.415, 15.321], [6.617, 5.07, 16.664], [7.261, 9.155, 23.9], [4.804, 7.255, 12.295], [2.031, 4.54, 22.07], [0.272, 6.711, 23.318], [7.274, 3.604, 20.543], [7.287, 5.526, 21.571], [3.696, 1.91, 16.969], [7.482, 1.65, 12.993], [6.775, 0.048, 16.59], [5.521, 9.635, 22.039], [7.31, 0.623, 18.562], [8.912, 9.751, 18.507], [0.262, 1.089, 15.348], [0.109, 0.188, 18.999], [5.563, 2.54, 20.922], [2.018, 7.965, 23.18], [2.913, 7.238, 15.341], [0.266, 3.6, 20.532], [7.843, 2.065, 17.105], [9.025, 7.059, 21.373], [9.016, 9.629, 22.054], [2.161, 8.017, 19.538], [9.921, 3.102, 15.566], [10.081, 4.708, 14.676], [1.6, 10.117, 15.587], [4.556, 7.318, 14.184], [8.892, 0.372, 12.88], [8.274, 4.646, 17.669], [1.844, 7.557, 17.609], [3.848, 3.355, 14.385], [6.021, 8.759, 14.593], [6.516, 9.11, 18.623], [3.95, 9.909, 16.79], [7.217, 1.516, 15.248], [6.588, 2.569, 10.539], [1.887, 6.128, 16.401], [3.989, 8.959, 19.504], [2.241, 3.374, 13.423], [2.554, 8.777, 16.381], [8.402, 3.798, 12.118], [0.658, 6.278, 10.178], [1.138, 4.724, 13.829]]}, "structure_after_r2SCAN": {"cell_angstrom": [10.5, 10.5, 29.0], "elements": "Si O Si O O O O Si Si Si O Si Si O O O O O Si O O O Si Si O O Si O O Si Si O Si O O O O O Si O O Si O O O O O Si Si O O O O Si Si O O O O O O Si Si O O O O Si O Si O O O Hf Hf O Hf Hf O Hf Hf O O O O O O O O O Hf Hf Hf O O O O O O O Hf Hf Hf Hf O O O O Hf O O O Hf O O Hf O O O O O Hf O O O O O Hf O O O O Hf O Hf Hf Hf Hf O O O O O Hf O Ga O Sc Ga O O O O O O Sc O Ga O Ga Ga O Ga O", "tags": "11111001000011011001110101010110000100111000010100101100000111001011101122211121121121111122211112121112121211111212221211212212111211111211122111111111111111111111", "positions_angstrom": [[7.1, 5.335, 9.577], [5.367, 5.627, 14.744], [2.903, 3.394, 10.337], [2.35, 2.816, 11.722], [8.959, 0.514, 14.705], [4.228, 0.771, 6.047], [3.615, 0.023, 8.401], [3.354, 6.114, 9.551], [8.544, 1.323, 6.163], [1.654, 8.799, 6.667], [7.317, 7.693, 6.144], [6.32, 3.353, 6.199], [5.306, 4.082, 14.208], [5.691, 10.258, 12.148], [10.498, 6.438, 8.588], [6.391, 8.502, 10.403], [6.81, 6.07, 10.981], [3.289, 8.769, 6.498], [4.272, 9.977, 7.016], [7.264, 0.302, 9.923], [0.053, 0.848, 12.34], [8.569, 8.314, 15.215], [1.027, 1.058, 5.878], [5.64, 2.956, 9.234], [3.034, 5.487, 8.064], [4.133, 2.536, 9.669], [7.544, 6.204, 6.787], [2.223, 7.1, 10.174], [8.376, 9.32, 8.027], [5.254, 10.005, 13.667], [7.035, 2.939, 12.046], [3.107, 3.1, 7.173], [0.102, 6.146, 7.008], [7.594, 2.522, 5.614], [7.888, 10.376, 5.747], [8.458, 4.455, 9.605], [9.104, 5.886, 6.48], [1.35, 9.315, 8.209], [0.238, 1.155, 10.749], [9.817, 0.118, 9.9], [10.393, 5.212, 11.304], [2.081, 4.222, 7.708], [1.308, 1.248, 7.484], [0.946, 4.78, 6.701], [2.177, 1.953, 5.1], [10.122, 2.631, 10.493], [8.712, 1.345, 7.807], [6.899, 9.792, 11.144], [7.343, 9.203, 6.747], [6.665, 4.953, 6.206], [3.701, 9.648, 13.92], [1.139, 9.95, 5.62], [5.337, 0.931, 14.484], [5.621, 7.192, 10.88], [8.544, 0.18, 8.931], [5.803, 9.532, 7.139], [6.145, 2.661, 7.677], [0.892, 7.412, 6.359], [7.179, 6.339, 8.365], [0.111, 1.316, 17.236], [1.7, 3.659, 9.209], [9.406, 4.026, 10.848], [2.012, 0.276, 8.595], [4.918, 3.121, 5.362], [3.445, 4.894, 10.64], [10.025, 1.533, 5.518], [1.698, 0.851, 10.078], [9.117, 6.946, 15.83], [5.744, 4.544, 9.234], [3.613, 2.255, 5.873], [4.697, 6.96, 9.574], [8.178, 9.478, 12.067], [1.959, 9.642, 22.027], [8.965, 7.971, 23.157], [0.226, 5.534, 21.548], [0.089, 6.198, 19.58], [8.947, 2.687, 21.059], [9.349, 3.084, 17.541], [8.975, 4.545, 22.054], [3.456, 3.564, 18.088], [5.431, 7.502, 19.234], [7.216, 6.726, 23.285], [5.424, 1.587, 18.978], [7.208, 1.05, 20.731], [5.463, 1.579, 22.731], [2.103, 4.563, 17.136], [8.394, 5.64, 15.097], [5.841, 3.788, 12.72], [0.199, 8.786, 19.874], [3.667, 6.36, 19.575], [3.706, 0.244, 22.564], [7.207, 0.243, 22.575], [5.463, 7.98, 23.15], [1.867, 9.98, 18.542], [3.76, 3.683, 20.308], [0.333, 1.082, 20.769], [5.22, 4.369, 17.773], [3.718, 9.166, 23.867], [5.87, 7.027, 17.128], [8.966, 1.575, 22.747], [3.414, 0.859, 15.26], [6.978, 8.653, 16.468], [3.65, 0.446, 18.635], [3.726, 5.538, 21.547], [0.121, 6.347, 15.722], [1.965, 1.579, 22.729], [7.23, 6.522, 19.682], [1.954, 7.072, 21.35], [9.152, 7.536, 19.342], [3.69, 1.079, 20.762], [9.04, 1.858, 19.166], [1.85, 1.902, 14.439], [1.97, 2.636, 20.967], [5.476, 4.552, 22.044], [8.616, 7.241, 17.363], [0.205, 0.241, 22.574], [5.456, 7.071, 21.344], [3.715, 6.724, 23.288], [2.244, 2.098, 19.001], [0.211, 9.161, 23.875], [6.38, 3.464, 15.292], [6.594, 5.1, 16.646], [7.205, 9.164, 23.876], [4.805, 7.281, 12.25], [1.975, 4.549, 22.046], [0.216, 6.72, 23.294], [7.215, 3.612, 20.526], [7.231, 5.536, 21.547], [3.67, 1.908, 16.949], [7.459, 1.677, 12.984], [6.747, 0.067, 16.561], [5.465, 9.644, 22.015], [7.252, 0.642, 18.537], [8.836, 9.751, 18.509], [0.236, 1.124, 15.298], [0.046, 0.191, 18.97], [5.504, 2.548, 20.902], [1.962, 7.974, 23.156], [2.861, 7.25, 15.286], [0.21, 3.606, 20.521], [7.767, 2.094, 17.092], [8.968, 7.068, 21.349], [8.959, 9.638, 22.03], [2.105, 8.023, 19.504], [9.864, 3.122, 15.534], [10.024, 4.733, 14.646], [1.562, 10.142, 15.554], [4.5, 7.361, 14.124], [8.868, 0.396, 12.869], [8.246, 4.653, 17.651], [1.814, 7.552, 17.571], [3.839, 3.455, 14.36], [5.976, 8.79, 14.561], [6.419, 9.153, 18.599], [3.897, 9.896, 16.76], [7.183, 1.548, 15.224], [6.597, 2.579, 10.534], [1.849, 6.126, 16.336], [3.925, 8.972, 19.496], [2.237, 3.419, 13.414], [2.496, 8.777, 16.332], [8.414, 3.816, 12.119], [0.664, 6.312, 10.18], [1.121, 4.749, 13.869]]}, "run_times": ["melt and quench of 2 cells with the learned potential PET-MAD, 64 runs (164 atoms): 2,055 to 5,384 s each on 4 vCPUs (AMD EPYC, Intel Xeon).", "r²SCAN relaxation, 128 runs (164 atoms): 103 to 858 s each on 16 vCPUs (AMD EPYC, Intel Xeon).", "HSE06 single point, 4 runs (164 atoms): 388 to 704 s each on 16 vCPUs (AMD EPYC, Intel Xeon)."]}